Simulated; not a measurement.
{"material": "amorphous SiO₂/largely crystalline HfO₂ with an oxide layer of 50% Mg and 50% W, at 3.6×10¹⁴ cations/cm²", "family": "thinner and thicker dipole layers between amorphous silica and largely crystalline hafnia", "design": {"dopant": "Mg", "codopant": "W", "share": 50, "cations": 4}, "added_cations_1e14_per_cm2": {"Mg": 1.81, "W": 1.81}, "method": "Learned potentials made this structure. NEP89 quenched the two films, and PET-MAD relaxed them, and then, with every mass set to 25 u, melted the middle of the stack at 5000 K, held it at 3200 K for 4.5 ps, cooled it to 1400 K in 9 ps and then to 100 K, and relaxed it. r²SCAN at 500 eV (PAW, Γ point, dipole correction) then relaxed it for up to 12 steps, towards 0.12 eV/Å. Atoms tagged 0 stayed where the potentials put them, and those tagged 2 moved as one body. The undoped stacks' and crystalline oxides' values were calculated beforehand in the DFT code, with the same PAW files. A threshold shift is the vacuum step of a blank, which is the same stack with a layer of HfO₂, less this stack's. The blank's layer has as many cations as this one. What HSE06 adds to the blank is taken from a blank with eight. No cell was tested for whether bonds still join the silica to the hafnia.", "check_against_measurements": "At this dose the method failed its check. With La, Al and Y, mean shifts from the blank were 0.165 V off, where predicting no shift gives 0.166, though the three came out in the measured order. From the stack with no layer, which wasn't the check's zero, they were 0.05 V off. The measured values were interpolated or scaled from other doses, and the other elements and quantities are unchecked at this one. Measured with Mg alone, in other stacks: −0.2 V (Ritzenthaler et al., ICICDT 2015) and −0.5 V (Sato et al., VLSI Symposium 2008), both at unknown doses. No measured shift was compared for W.", "limits": "There is no silicon channel, gate metal or fixed charge, and the layer was put at the interface by hand. The potentials have no explicit long-range electrostatics. PET-MAD's energies favour large dipoles more than r²SCAN's do, so it probably exaggerates differences between layers. The slab's free faces can set its gap. The melt's height is fixed by an assumed volume for each oxide, which the added thickness mostly repeats.", "note": "This is one small glass. Its step scatters from glass to glass by 0.6 to 1.2 V, depending on the layer, so only the mean of many is a prediction. A state's shares are as the DFT code divides it among the atoms, and another division would give other shares.", "zero_of_the_shifts": "The blank only adds HfO₂ to HfO₂, which should shift nothing, yet its vacuum step lies 0.21 ± 0.05 V from that of the stack with no layer, for an unknown cause. So the zero of these shifts is unsure by about that much, and those from the blank were mostly more negative than the measured ones.", "threshold_shift_of_all_cells_V": {"mean": -0.209, "standard_error": 0.069, "cells": 128, "mean_from_the_stack_with_no_layer": 0.004}, "r2SCAN": {"vacuum_step_hafnia_less_silica_eV": -2.316, "slab_gap_eV": 2.496, "highest_filled_state_shares": {"O": 0.95, "Si": 0.03, "Hf": 0.0, "Mg": 0.02, "W": 0.0}, "lowest_empty_state_shares": {"O": 0.38, "Si": 0.01, "Hf": 0.07, "Mg": 0.0, "W": 0.53}, "threshold_shift_V": 0.43, "largest_force_left_eV_per_angstrom": 0.084, "dopants": {"Mg": {"effective_coordination_number": 4.53, "oxygen_bond_angstrom": 2.041, "share_of_its_oxygens_on_Si": 0.4, "share_of_its_oxygens_on_Hf": 0.8}, "W": {"effective_coordination_number": 4.83, "oxygen_bond_angstrom": 1.868, "share_of_its_oxygens_on_Si": 0.36, "share_of_its_oxygens_on_Hf": 0.55}}, "Si_O_Si_bridges": 39, "oxygens_on_one_Si": 18, "O_O_bonds": 0}, "structure_from_the_learned_potentials": {"cell_angstrom": [10.5, 10.5, 29.0], "elements": "O O Si O Si Si Si O O O O Si O O O O O O O Si O Si O Si O Si Si O O Si O Si O O O O O Si O O Si O Si Si O O Si O O O O Si Si O O O Si O Si O O O O O O O O Si O Si Si O Hf O O Hf O Hf O O Hf O Hf O O O O O Hf Hf O O Hf O O O O Hf O O Hf O O O O O O O Hf Hf O O O O Hf O Hf O Hf Hf O O Hf Hf Hf O O Hf O O Hf O Hf O O O O Hf O Hf O O O O Mg W O O Mg O O O O O W O", "tags": "011100011011011010010101011011011011110001000101111110110001100010011101221111111222212112211211212112111122122121222221122211212222211122112121111111111111", "positions_angstrom": [[1.367, 3.552, 9.409], [1.39, 5.575, 11.214], [6.893, 4.85, 9.954], [5.748, 4.934, 15.308], [2.68, 0.043, 7.614], [1.785, 3.06, 7.912], [7.221, 2.867, 6.297], [6.363, 8.486, 11.375], [10.375, 0.015, 11.837], [1.906, 1.447, 7.845], [8.932, 10.207, 13.924], [3.644, 7.975, 12.726], [5.672, 4.278, 9.001], [0.479, 0.311, 15.796], [5.014, 7.153, 13.05], [3.459, 10.0, 8.96], [1.246, 5.759, 16.155], [0.466, 3.497, 6.987], [2.461, 7.602, 8.939], [2.482, 2.932, 13.595], [6.526, 1.433, 5.896], [0.05, 6.32, 15.247], [8.234, 2.994, 7.65], [7.558, 9.396, 10.872], [9.153, 5.465, 6.92], [6.308, 7.059, 12.113], [9.02, 0.535, 12.573], [6.089, 9.77, 7.13], [7.694, 0.257, 11.693], [6.5, 1.189, 16.481], [8.081, 5.749, 9.238], [10.401, 9.048, 11.158], [10.114, 3.831, 11.317], [5.876, 3.805, 6.51], [1.319, 3.657, 14.498], [8.891, 8.492, 10.999], [6.204, 5.843, 11.042], [1.172, 3.99, 10.967], [10.291, 7.312, 8.233], [7.688, 7.738, 7.708], [4.943, 3.433, 7.821], [6.788, 6.699, 17.598], [8.811, 6.591, 8.04], [9.366, 3.856, 6.767], [3.839, 0.305, 6.466], [3.657, 8.304, 11.1], [5.399, 0.698, 6.862], [2.21, 3.208, 12.014], [8.107, 4.28, 13.244], [7.531, 6.879, 13.134], [6.94, 9.165, 18.01], [1.167, 6.526, 12.513], [8.69, 3.482, 11.979], [5.242, 8.067, 8.92], [7.599, 3.622, 10.773], [0.16, 5.944, 13.648], [3.756, 8.474, 9.491], [8.5, 3.417, 5.378], [6.584, 8.789, 8.297], [3.385, 9.254, 13.601], [3.99, 0.954, 18.717], [1.533, 9.385, 7.317], [3.312, 3.668, 7.61], [7.314, 9.8, 9.346], [6.123, 2.394, 15.51], [0.505, 9.265, 9.71], [5.182, 1.82, 8.053], [6.513, 8.111, 16.806], [9.043, 2.1, 12.731], [4.925, 3.542, 15.538], [1.046, 8.33, 8.496], [0.678, 7.98, 12.032], [8.384, 9.641, 22.088], [4.886, 0.577, 23.615], [10.498, 7.949, 15.273], [10.111, 8.049, 19.505], [0.982, 9.562, 19.903], [7.505, 5.537, 14.523], [9.872, 9.373, 17.811], [2.77, 10.448, 16.718], [10.269, 2.754, 19.51], [10.131, 5.509, 21.806], [1.379, 4.39, 22.092], [3.134, 0.253, 21.803], [3.132, 5.501, 21.797], [8.394, 9.373, 20.019], [10.134, 0.258, 21.795], [6.892, 4.215, 17.958], [8.493, 5.437, 18.201], [6.633, 6.977, 23.188], [1.381, 0.575, 23.616], [1.33, 6.869, 19.75], [1.162, 0.066, 18.157], [1.379, 3.018, 23.566], [3.208, 5.744, 18.339], [8.402, 1.69, 19.907], [4.878, 3.019, 23.57], [9.253, 9.421, 15.627], [3.131, 2.975, 21.61], [4.819, 9.124, 19.632], [8.344, 0.256, 18.506], [8.38, 5.829, 23.622], [1.716, 2.621, 17.112], [1.527, 4.066, 19.755], [2.602, 6.783, 13.152], [10.032, 1.319, 18.091], [10.132, 8.232, 21.609], [6.632, 8.23, 21.605], [6.651, 7.847, 19.603], [10.133, 6.979, 23.194], [4.882, 5.828, 23.611], [10.083, 6.756, 17.952], [10.134, 2.982, 21.608], [8.431, 4.202, 19.976], [3.133, 6.974, 23.185], [3.132, 8.227, 21.601], [10.134, 1.726, 23.19], [6.634, 0.258, 21.798], [6.633, 1.724, 23.193], [3.127, 2.897, 18.924], [7.95, 0.466, 16.366], [8.384, 0.576, 23.616], [1.382, 9.641, 22.087], [3.133, 1.724, 23.194], [1.199, 5.522, 18.127], [4.892, 8.229, 16.895], [8.382, 8.271, 23.561], [3.331, 7.358, 19.634], [4.882, 8.269, 23.559], [8.384, 3.017, 23.564], [4.882, 4.386, 22.091], [6.633, 5.505, 21.8], [8.383, 4.393, 22.093], [2.735, 8.753, 18.279], [1.58, 1.595, 19.465], [5.184, 6.521, 19.746], [1.385, 8.269, 23.56], [4.884, 9.64, 22.087], [4.844, 3.666, 19.768], [6.8, 2.979, 19.5], [1.385, 5.828, 23.617], [10.092, 4.172, 18.078], [6.628, 2.979, 21.613], [9.632, 2.754, 15.698], [5.125, 5.22, 18.017], [0.749, 2.241, 15.625], [6.611, 1.488, 18.107], [3.941, 3.269, 14.235], [2.254, 10.13, 14.763], [4.239, 3.539, 17.031], [9.06, 5.715, 15.773], [7.512, 8.24, 15.587], [5.285, 0.122, 16.402], [1.995, 1.445, 14.115], [4.197, 9.89, 17.779], [8.36, 6.802, 19.744]]}, "structure_after_r2SCAN": {"cell_angstrom": [10.5, 10.5, 29.0], "elements": "O O Si O Si Si Si O O O O Si O O O O O O O Si O Si O Si O Si Si O O Si O Si O O O O O Si O O Si O Si Si O O Si O O O O Si Si O O O Si O Si O O O O O O O O Si O Si Si O Hf O O Hf O Hf O O Hf O Hf O O O O O Hf Hf O O Hf O O O O Hf O O Hf O O O O O O O Hf Hf O O O O Hf O Hf O Hf Hf O O Hf Hf Hf O O Hf O O Hf O Hf O O O O Hf O Hf O O O O Mg W O O Mg O O O O O W O", "tags": "011100011011011010010101011011011011110001000101111110110001100010011101221111111222212112211211212112111122122121222221122211212222211122112121111111111111", "positions_angstrom": [[1.367, 3.552, 9.409], [1.161, 5.679, 11.12], [6.877, 4.879, 9.956], [5.749, 5.119, 15.301], [2.68, 0.043, 7.614], [1.785, 3.06, 7.912], [7.221, 2.867, 6.297], [6.308, 8.554, 11.37], [10.316, 0.173, 11.721], [1.906, 1.447, 7.845], [9.002, 10.214, 13.837], [3.604, 7.95, 12.708], [5.672, 4.278, 9.001], [0.529, 0.442, 15.734], [4.99, 7.156, 13.037], [3.459, 10.0, 8.96], [1.244, 5.841, 16.1], [0.466, 3.497, 6.987], [2.461, 7.602, 8.939], [2.518, 3.091, 13.542], [6.526, 1.433, 5.896], [0.046, 6.423, 15.211], [8.234, 2.994, 7.65], [7.52, 9.447, 10.884], [9.153, 5.465, 6.92], [6.271, 7.114, 12.076], [8.973, 0.617, 12.53], [6.089, 9.77, 7.13], [7.629, 0.32, 11.689], [6.566, 1.361, 16.39], [8.081, 5.749, 9.238], [10.379, 9.152, 11.156], [10.114, 3.733, 11.362], [5.876, 3.805, 6.51], [1.327, 3.785, 14.434], [8.872, 8.577, 11.043], [6.172, 5.905, 11.002], [1.127, 4.063, 10.934], [10.291, 7.312, 8.233], [7.688, 7.738, 7.708], [4.943, 3.433, 7.821], [6.782, 6.853, 17.551], [8.811, 6.591, 8.04], [9.366, 3.856, 6.767], [3.839, 0.305, 6.466], [3.646, 8.322, 11.096], [5.399, 0.698, 6.862], [2.252, 3.406, 11.974], [8.126, 4.425, 13.262], [7.525, 6.99, 13.068], [6.995, 9.314, 17.924], [1.085, 6.614, 12.45], [8.659, 3.542, 12.028], [5.242, 8.067, 8.92], [7.574, 3.68, 10.82], [0.098, 6.046, 13.614], [3.756, 8.474, 9.491], [8.5, 3.417, 5.378], [6.584, 8.789, 8.297], [3.313, 9.195, 13.622], [4.125, 1.16, 18.662], [1.533, 9.385, 7.317], [3.312, 3.668, 7.61], [7.314, 9.8, 9.346], [6.161, 2.58, 15.447], [0.505, 9.265, 9.71], [5.182, 1.82, 8.053], [6.527, 8.257, 16.74], [8.889, 2.16, 12.835], [4.95, 3.714, 15.499], [1.046, 8.33, 8.496], [0.671, 8.131, 12.088], [8.405, 9.784, 22.021], [4.907, 0.72, 23.548], [10.522, 8.047, 15.255], [10.126, 8.189, 19.442], [0.993, 9.705, 19.849], [7.505, 5.714, 14.503], [9.905, 9.504, 17.746], [2.836, 10.673, 16.665], [10.321, 2.881, 19.439], [10.152, 5.652, 21.739], [1.401, 4.533, 22.025], [3.155, 0.396, 21.736], [3.153, 5.644, 21.73], [8.41, 9.532, 19.954], [10.155, 0.401, 21.728], [6.913, 4.368, 17.889], [8.512, 5.582, 18.136], [6.655, 7.12, 23.121], [1.403, 0.718, 23.549], [1.359, 7.023, 19.687], [1.199, 0.179, 18.094], [1.4, 3.16, 23.499], [3.231, 5.944, 18.244], [8.431, 1.843, 19.841], [4.9, 3.162, 23.503], [9.291, 9.527, 15.577], [3.153, 3.118, 21.543], [4.855, 9.306, 19.55], [8.383, 0.413, 18.436], [8.402, 5.972, 23.555], [1.727, 2.818, 17.047], [1.568, 4.203, 19.688], [2.568, 6.722, 13.026], [10.076, 1.451, 18.041], [10.154, 8.375, 21.542], [6.654, 8.373, 21.538], [6.67, 8.008, 19.531], [10.155, 7.122, 23.127], [4.904, 5.97, 23.544], [10.116, 6.891, 17.902], [10.155, 3.125, 21.541], [8.435, 4.361, 19.918], [3.155, 7.117, 23.118], [3.154, 8.369, 21.534], [10.156, 1.868, 23.123], [6.656, 0.401, 21.731], [6.655, 1.866, 23.126], [3.185, 3.038, 18.842], [8.001, 0.612, 16.268], [8.405, 0.718, 23.549], [1.404, 9.783, 22.02], [3.154, 1.867, 23.127], [1.223, 5.654, 18.071], [4.908, 8.418, 16.847], [8.404, 8.414, 23.494], [3.337, 7.536, 19.547], [4.903, 8.412, 23.492], [8.406, 3.16, 23.496], [4.904, 4.529, 22.024], [6.655, 5.648, 21.733], [8.404, 4.535, 22.026], [2.759, 8.974, 18.22], [1.646, 1.725, 19.367], [5.193, 6.699, 19.701], [1.406, 8.412, 23.493], [4.906, 9.783, 22.02], [4.876, 3.85, 19.711], [6.829, 3.135, 19.427], [1.406, 5.971, 23.55], [10.106, 4.309, 18.045], [6.649, 3.122, 21.545], [9.66, 2.88, 15.655], [5.147, 5.395, 17.952], [0.778, 2.379, 15.565], [6.687, 1.662, 18.012], [3.961, 3.446, 14.208], [2.295, 10.275, 14.708], [4.267, 3.684, 16.995], [9.06, 5.839, 15.768], [7.538, 8.332, 15.522], [5.347, 0.293, 16.32], [2.062, 1.591, 14.05], [4.258, 10.097, 17.706], [8.372, 6.96, 19.675]]}, "run_times": ["melt and quench of 2 cells with the learned potential PET-MAD, 64 runs (156 atoms): 2,168 to 6,032 s each on 4 vCPUs (AMD EPYC, Intel Xeon).", "r²SCAN relaxation, 128 runs (156 atoms): 76 to 901 s each on 16 vCPUs (AMD EPYC, Intel Xeon).", "HSE06 single point, 4 runs (156 atoms): 387 to 695 s each on 16 vCPUs (AMD EPYC)."]}